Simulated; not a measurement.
{"formula": "K3TlF4", "space_group": "Amm2", "property": "band gap", "method": {"name": "HSE06, without phonons or spin–orbit coupling, but for the values that name the coupling", "program": "dft", "known_error": "In our tests on ten halides of Tl or Pb, HSE06 without spin–orbit coupling missed the measured gap by 0.3 eV on average, either way."}, "notes": ["The change that spin–orbit coupling makes to the gap is from HSE06 made self-consistent with it.", "In our tests on five halides of Tl or Pb, HSE06's gap with the coupling was 0.4 to 1.0 eV narrower than the measured one.", "Coordinates of k are in the reciprocal axes of the conventional cell."], "values": {"band_gap_eV": 4.68, "gap_type": "indirect", "valence_top_at": "zone-boundary point k = (0.5, 1, 0)", "conduction_bottom_at": "zone-boundary point k = (0, 0.5, 0.5)", "least_direct_gap_eV": 5.21, "least_direct_gap_at": "zone-boundary point k = (0.5, 1, 0)", "band_gap_with_spin_orbit_eV": 4.29, "gap_type_with_spin_orbit": "indirect, but nearly direct", "least_direct_gap_with_spin_orbit_eV": 4.31}, "structure": {"cell": {"a": 5.379, "b": 7.663, "c": 7.616}, "sites": [["K", "2a", 0, 0, 0], ["K", "4e", 0.5, 0.2477, 0.247], ["Tl", "2a", 0, 0, 0.5114], ["F", "2b", 0.5, 0, 0.4943], ["F", "2b", 0.5, 0, 0.9939], ["F", "4d", 0, 0.228, 0.2675]], "relaxed_in": "r²SCAN", "starting_structure": "a calculated one from the Open Quantum Materials Database"}, "ground_state": {"method": "r²SCAN", "program": "dft", "energy_above_hull_meV_per_atom": 17, "band_gap_eV": 4.02, "band_gap_with_spin_orbit_eV": 3.6, "magnetic_order": "none"}, "notes_on_the_results": {"notes": ["The remaining notes are on the crystal's structure and ground state.", "The crystal's relaxation began in space group Pm with 8 atoms in the primitive cell, and ended within 0.03 Å of the higher symmetry of space group Amm2."]}, "run_times": {"this_property": ["HSE06 single point with band energies, 2 runs (8 atoms): 7 s (3×3×3 k-mesh, bands at 3 k-points) and 11 s (36 k-points, bands at 6 k-points) on 16 vCPUs (Intel Xeon).", "HSE06+SOC single point with band energies (8 atoms, 3×3×3 k-mesh, bands at 3 k-points): 65 s on 16 vCPUs (Intel Xeon).", "Together these used 22 vCPU-minutes."]}}